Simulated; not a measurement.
{"formula": "Ti2CoRhSb2", "space_group": "Pm", "property": "refractive index and optical absorption", "method": {"name": "r²SCAN by independent particles, moved to HSE06's gap, without excitons, local fields, phonons or spin–orbit coupling", "program": "dft", "known_error": "In our tests on 54 crystals with direct gaps over 1.2 eV, it missed the refractive index measured below the gap by 3% on average, while Abbe numbers were about a quarter too high, and absorption near the edge was often only half the measured."}, "notes": ["If p, d or f levels of Sb form a band edge, spin–orbit coupling mixes them, which can brighten a weak or forbidden transition, though not one that parity forbids.", "The onsets share the error of HSE06's gap. In our tests on eight compounds of Cr, Fe, Co or Ni without moments, HSE06's gap was always wider than the measured one, by 0.5 to 2.3 eV, about as much as it lay above plain r²SCAN's.", "The remaining notes are on the crystal's structure and ground state.", "r²SCAN puts the magnetic metals Cr, Fe and Co too low in energy beside many of their compounds, so one that has been made can seem unstable, most of all where that element is among its competing phases."], "caution": "The crystal's structure or ground state is in some doubt; see the notes after the results.", "structure": {"cell": {"a": 7.336, "b": 4.224, "c": 14.042, "beta": 99.83}, "sites": [["Ti", "1a", 0, 0, 0], ["Ti", "1a", 0.2436, 0, 0.7512], ["Ti", "1a", 0.492, 0, 0.5024], ["Ti", "1a", 0.7458, 0, 0.2432], ["Ti", "1b", 0.0031, 0.5, 0.5034], ["Ti", "1b", 0.2449, 0.5, 0.2435], ["Ti", "1b", 0.4998, 0.5, 0.0028], ["Ti", "1b", 0.7563, 0.5, 0.7546], ["Co", "1a", 0.1854, 0, 0.5651], ["Co", "1a", 0.6863, 0, 0.0624], ["Co", "1a", 0.9398, 0, 0.8156], ["Co", "1b", 0.1857, 0.5, 0.0611], ["Rh", "1a", 0.4317, 0, 0.3087], ["Rh", "1b", 0.4362, 0.5, 0.8147], ["Rh", "1b", 0.6861, 0.5, 0.5661], ["Rh", "1b", 0.9354, 0.5, 0.3092], ["Sb", "1a", 0.1234, 0, 0.3808], ["Sb", "1a", 0.3706, 0, 0.1181], ["Sb", "1a", 0.6344, 0, 0.8791], ["Sb", "1a", 0.8828, 0, 0.6307], ["Sb", "1b", 0.1179, 0.5, 0.878], ["Sb", "1b", 0.3641, 0.5, 0.6248], ["Sb", "1b", 0.6231, 0.5, 0.3758], ["Sb", "1b", 0.8721, 0.5, 0.1183]], "relaxed_in": "r²SCAN", "starting_structure": "a calculated one from the Open Quantum Materials Database"}, "values": {"refractive_index_at_long_wavelengths": 4.15, "electronic_permittivity": 17.2, "refractive_index_at_589_nm": 6.35, "refractive_index_at_589_nm_by_polarisation": {"nearly perpendicular to the ab plane": 6.34, "along b": 6.33, "at 3° from a": 6.39}, "birefringence_at_long_wavelengths": 0.035, "birefringence_at_589_nm": 0.066, "abbe_number": null, "onset_of_direct_absorption_at_1_per_μm_eV": 1.78, "onset_above_band_gap_eV": 0.69, "onset_of_direct_absorption_at_10_per_μm_eV": 2.05, "direct_absorption_at_589_nm_per_μm": 15, "efficiency_of_an_ideal_solar_cell_0.5_μm_thick_by_direct_absorption_percent": 16.2}, "ground_state": {"method": "r²SCAN", "program": "dft", "energy_above_hull_meV_per_atom": 13, "magnetic_order": "none"}, "notes_on_the_results": {"notes": ["Every transition is moved up by 0.27 eV, which makes the least direct gap 1.22 eV, as in HSE06. The band gap in HSE06 is 1.09 eV, and without phonons nothing is absorbed between the two.", "The transition across r²SCAN's least direct gap, at Γ, is forbidden or nearly so: its Kane energy 2|p|²/m is under 0.01 eV. The first transition at that point whose mean Kane energy is 1 eV or more lies 1.09 eV higher.", "Direct absorption that is under 1 per μm, but can still matter in a thick piece, begins at the least direct gap of 1.22 eV.", "The polarisations' onsets lie close together: their spread, from where one reaches 1 per μm to where all do, is 0.05 eV.", "Up to 8 eV, the mean ε₂, smoothed by 0.1 eV, has peaks of 38 at 2.5 eV, 22 at 4.1 eV and 9.7 at 6.0 eV.", "Light of 589 nm lies above the direct gap, so the index there is the real part of a complex one, which we haven't tested and which can change fast with the wavelength. The mean index doesn't rise from 656 nm to 486, where it is 5.54 and 5.14, so it has no Abbe number.", "Sunlight (AM1.5G) offers 44.4 mA/cm² above the band gap of 1.09 eV, of which a film 500 nm thick on a mirror, with no reflection at its front, absorbs 22.6 by direct transitions. With only the radiative loss of a perfect absorber with that gap, a film's efficiency would be 16.2%.", "The remaining notes are on the crystal's structure and ground state.", "Without spin–orbit coupling, a narrow gap in r²SCAN of a compound of Sb, Te, Hg or Tl can be too wide as well as too narrow."]}, "run_times": {"this_property": ["HSE06 single point with band energies (24 atoms, 40 k-points, bands at 5 k-points): 93 s on 32 vCPUs (AMD EPYC).", "r²SCAN single point with independent-particle optics (24 atoms, 84 k-points, 42-point k-mesh for the optics, 341 bands, k·p interpolation between the k-points): 1.8 min on 16 vCPUs (AMD EPYC).", "r²SCAN single point with independent-particle optics (24 atoms, 84 k-points, 1 k-point for the optics, 113 empty bands): 1.9 min on 16 vCPUs (AMD EPYC).", "Together these used 1.8 vCPU-hours."]}}